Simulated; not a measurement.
{"formula": "C8H12Br2N5ORe", "space_group": "P-1", "property": "relaxed structure and formation energy", "method": {"name": "r²SCAN+rVV10", "program": "dft", "known_error": "On molecular and organic crystals with hydrogen in our tests, none with a Hubbard U, it put 14 formation energies 0.1 eV per atom below their measured enthalpies, and made volumes 5% too small, on average. Its competing phases and elements may have used any of our builds. Put on one zero, their energies agreed within 0.13 meV per atom in nine of ten, but about one magnetic run in fifty ended in another state."}, "notes": ["DFT took every step of the relaxation. No distortion of lower symmetry was looked for, except any that an order of spins or orbitals brings, so the crystal may be unstable against one.", "The values with spin–orbit coupling rest on a further run, with no atom moved. All the others leave it out.", "The hull is built from a list of measured and predicted phases of these elements, in the same method. Most of those were relaxed by a learned potential and then loosely by DFT, which in a few left the potential's cell as it was.", "In our tests the cohesive energies of 22 transition metals missed by 0.4 eV per atom on average, and a compound carries its elements' errors in proportion.", "The formation energy leaves out zero-point energy, which matters with so much hydrogen.", "The cohesive energy is relative to free atoms, and not to free molecules.", "An organic compound can lie far above the hull and still keep, since its bonds change only over high barriers.", "The groups are judged by their atoms' distances, and leave out bonds to metals.", "A label such as C1 counts that element's sites, in the structure's order.", "The formation energy is relative to hcp Re, graphite, O₂ molecules, N₂ molecules, H₂ molecules and solid Br₂.", "Our list of phases has no other structure of this formula, so none was compared.", "In a crystal of molecules, the gap in r²SCAN+rVV10 was typically 35 to 45% narrower than by G₀W₀ in our tests."], "caution": "Some of these results are doubtful; see the notes after them.", "values": {"formation_energy_eV_per_atom": -0.123, "energy_above_hull_meV_per_atom": 292, "cohesive_energy_eV_per_atom": 4.52, "band_gap_eV": 2.24, "gap_is_direct": false, "least_direct_gap_eV": 2.3, "density_g_per_cm3": 2.56, "volume_Å3_per_atom": 12.07, "magnetic_order": "none", "formation_energy_with_spin_orbit_eV_per_atom": -0.119, "band_gap_with_spin_orbit_eV": 2.2, "least_direct_gap_with_spin_orbit_eV": 2.25, "covalent_groups_of_non_metals_per_formula_unit": {"C2H3N": 4, "NO": 1}, "dimensions_of_bonding": 0, "is_polar": false, "nearest_neighbours_Å": {"C–H": 1.09, "C–N": 1.15, "O–N": 1.19, "Re–N": 1.75, "Re–Br": 2.58}, "neighbours": {"Re": "4 N (1 at 1.75, 2 at 2.03 and 1 at 2.04 Å) and 2 Br at 2.58 Å [ReN₄Br₂ octahedron, uneven bonds, angles 85 to 97°]", "C1, C4, C5 and C6": "3 H at 1.09 to 1.10 Å and 1 C at 1.43 to 1.44 Å", "C2, C3, C7 and C8": "1 N at 1.15 to 1.16 Å and 1 C at 1.43 to 1.44 Å (N–C–C 175 to 179°)", "O": "1 N at 1.19 Å", "N1, N2 and N4": "1 C at 1.15 Å and 1 Re at 2.03 to 2.04 Å (C–N–Re 174 to 176°)", "N3": "1 O at 1.19 Å and 1 Re at 1.75 Å (O–N–Re 173°)", "N5": "1 C at 1.16 Å", "H1, H2, H3, H4, H5, H6, H7, H8, H9, H10, H11 and H12": "1 C at 1.09 to 1.10 Å", "Br1 and Br2": "1 Re at 2.58 Å"}, "lowest_mixture_of_other_formulas": [{"formula": "NH4Br", "space_group": "P-43m", "share_of_atoms": 0.414, "formation_energy_eV_per_atom": -0.6, "structure_is_from": "the Materials Project"}, {"formula": "C", "share_of_atoms": 0.229}, {"formula": "C3H6N6", "space_group": "P2_1/c", "share_of_atoms": 0.18, "formation_energy_eV_per_atom": -0.23}, {"formula": "NH4CH2O2N", "space_group": "Ibam", "share_of_atoms": 0.121, "formation_energy_eV_per_atom": -0.731, "structure_is_from": "the Materials Project"}, {"formula": "Re3N", "space_group": "P-6m2", "share_of_atoms": 0.038, "formation_energy_eV_per_atom": -0.141, "structure_is_from": "the Materials Project"}, {"formula": "ReO2", "space_group": "Pbcn", "share_of_atoms": 0.019, "formation_energy_eV_per_atom": -1.69, "structure_is_from": "the Materials Project"}], "energy_above_that_mixture_meV_per_atom": 292}, "structure": {"cell": {"a": 8.032, "b": 9.127, "c": 9.613, "alpha": 91.47, "beta": 83.94, "gamma": 88.73}, "sites": [["Re", "2i", 0.178, 0.1661, 0.3449], ["C", "2i", 0.0231, 0.6984, 0.229], ["C", "2i", 0.0739, 0.846, 0.2535], ["C", "2i", 0.2042, 0.7769, 0.5387], ["C", "2i", 0.312, 0.9524, 0.906], ["C", "2i", 0.3485, 0.5148, 0.8217], ["C", "2i", 0.3775, 0.7714, 0.484], ["C", "2i", 0.4527, 0.3934, 0.8577], ["C", "2i", 0.4654, 0.9105, 0.8225], ["O", "2i", 0.2751, 0.0934, 0.6205], ["N", "2i", 0.0648, 0.7914, 0.5806], ["N", "2i", 0.1112, 0.964, 0.2801], ["N", "2i", 0.2341, 0.114, 0.5074], ["N", "2i", 0.4096, 0.1226, 0.2422], ["N", "2i", 0.4639, 0.7041, 0.115], ["H", "2i", 0.0188, 0.3502, 0.6707], ["H", "2i", 0.0795, 0.2996, 0.8369], ["H", "2i", 0.1274, 0.6316, 0.1776], ["H", "2i", 0.2039, 0.9157, 0.8555], ["H", "2i", 0.3068, 0.4935, 0.7184], ["H", "2i", 0.3038, 0.0714, 0.9223], ["H", "2i", 0.3113, 0.9, 1.0069], ["H", "2i", 0.2397, 0.5296, 0.8994], ["H", "2i", 0.388, 0.7556, 0.3703], ["H", "2i", 0.4219, 0.614, 0.8186], ["H", "2i", 0.4344, 0.8745, 0.5099], ["H", "2i", 0.4457, 0.6814, 0.5275], ["Br", "2i", 0.0928, 0.2668, 0.1131], ["Br", "2i", 0.2562, 0.4295, 0.4108]], "relaxed_in": "r²SCAN+rVV10", "before_relaxation": {"source": "a measured one from the Crystallography Open Database", "space_group": "P-1", "cell": {"a": 8.105, "b": 9.495, "c": 10.031, "alpha": 86.04, "beta": 82.6, "gamma": 85.37}, "sites": [["Re", "2i", 0.1777, 0.1636, 0.3291], ["C", "2i", 0.0026, 0.7268, 0.2471], ["C", "2i", 0.0611, 0.8645, 0.2671], ["C", "2i", 0.1981, 0.7594, 0.5455], ["C", "2i", 0.304, 0.9509, 0.9094], ["C", "2i", 0.339, 0.5075, 0.866], ["C", "2i", 0.372, 0.7351, 0.4895], ["C", "2i", 0.4361, 0.3709, 0.8617], ["C", "2i", 0.4639, 0.9116, 0.8342], ["O", "2i", 0.2959, 0.0616, 0.584], ["N", "2i", 0.063, 0.7865, 0.5883], ["N", "2i", 0.107, 0.9702, 0.2838], ["N", "2i", 0.2466, 0.0984, 0.4866], ["N", "2i", 0.4115, 0.1199, 0.2238], ["N", "2i", 0.491, 0.7314, 0.1434], ["H", "2i", 0.0406, 0.3164, 0.6675], ["H", "2i", 0.0837, 0.2609, 0.8106], ["H", "2i", 0.0938, 0.667, 0.2064], ["H", "2i", 0.2163, 0.9211, 0.8644], ["H", "2i", 0.2405, 0.5024, 0.823], ["H", "2i", 0.2913, 0.0518, 0.9152], ["H", "2i", 0.2984, 0.906, 0.9984], ["H", "2i", 0.3078, 0.5305, 0.9577], ["H", "2i", 0.3798, 0.6742, 0.416], ["H", "2i", 0.4052, 0.5794, 0.8192], ["H", "2i", 0.416, 0.8239, 0.4575], ["H", "2i", 0.435, 0.6912, 0.5579], ["Br", "2i", 0.0787, 0.259, 0.1049], ["Br", "2i", 0.2539, 0.4126, 0.366]]}}, "measured": ["The calculation began from the structure of COD 4070877 (Choualeb et al., Organometallics, 2008, doi:10.1021/om7011024)."], "notes_on_the_results": {"notes": ["The crystal's relaxation moved far from the starting structure.", "Its volume ends 8% smaller than in the measured structure from which it began. The calculation leaves out thermal and zero-point expansion.", "The strongest bonds, judged by their lengths, form separate ReC₆ON₄H₉Br₂ and C₂H₃N groups, and the shortest contact between those is N–H at 2.46 Å. Between atoms other than H it is C–O at 2.97 Å.", "Started from a learned potential's guess instead, DFT ends with 58 of the 58 atoms over 0.15 Å from the places that are given, by up to 1.70 Å for H, in a cell that is strained by up to 10%. That is 14 meV lower for all 58 atoms together.", "No moments survive from a start with parallel spins.", "The band gap is indirect, from the zone-boundary point k = (0.5, 0, 0.5) to the zone-boundary point k = (0, 0, 0.5). The least direct gap lies at the zone-boundary point k = (0.5, 0, 0.5). Here k is in the reciprocal axes of the conventional cell."]}, "run_times": {"relaxation_and_ground_state": ["The learned potential PET-MAD, first guess at the structure, which DFT may not use (58 atoms): 71 s on 4 vCPUs (AMD EPYC).", "r²SCAN+rVV10 single point, 3 runs (58 atoms, 12 k-points): from 6 s to 12 s (spin-polarised) on 16 vCPUs (AMD EPYC), summing to 30 s.", "r²SCAN+rVV10 relaxation, 6 runs (58 atoms): from 12 s (12 k-points, 2 steps) to 60 s (12 k-points, 12 steps) on 16 vCPUs, summing to 3.5 min.", "r²SCAN+rVV10 single point with band energies, 2 runs (58 atoms, 16 k-points): 18 s (bands at 68 k-points) and 38 s (bands at 51 k-points) on 16 vCPUs.", "r²SCAN+rVV10+SOC single point with band energies (58 atoms, 12 k-points, bands at 12 k-points): 34 s on 16 vCPUs (Intel Xeon).", "Together these used 92 vCPU-minutes."]}}